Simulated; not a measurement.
{"formula": "Ba4B11O20F", "space_group": "Cmc2_1", "property": "relaxed structure and ground state", "method": {"name": "r²SCAN0", "program": "dft", "in_general": "The crystal is relaxed with density functional theory in a plane-wave PAW code, using r²SCAN0, a hybrid of r²SCAN with a quarter of exact exchange, with spin. DFT starts from a learned potential's guess (PET-MAD or PET-OMat) where that lies near the starting structure, and from the starting structure too where the guess goes far. A few collinear magnetic orders are tried wherever a moment survives, and the relaxation keeps the starting symmetry unless such an order lowers it. All this is at 0 K, for perfectly ordered crystals, without zero-point energy, spin–orbit coupling, a Hubbard U or long-range dispersion forces. Here r²SCAN relaxes each crystal first and searches its magnetic orders. r²SCAN0 then relaxes it again on a coarser k-mesh, and its energy is corrected to the usual mesh by the change that r²SCAN shows between the two. In HSE06, where we tested it, that leaves an error of about 2 meV per atom in an insulator, and up to 20 in a metal. Where both functionals give a crystal no moments and a gap of over 0.15 eV, and r²SCAN shows that the coarser mesh displaces its structure, that is corrected in the same way."}, "structure": {"cell": {"a": 18.753, "b": 10.684, "c": 8.611}, "sites": [["Ba", "4a", 0, 0.0848, 0], ["Ba", "4a", 0, 0.3293, 0.3683], ["Ba", "8b", 0.1723, 0.252, 0.7028], ["B", "4a", 0, 0.3291, 0.7799], ["B", "8b", 0.0653, 0.4164, 0.0119], ["B", "8b", 0.1483, 0.2531, 0.1026], ["B", "8b", 0.1629, 0.099, 0.3135], ["B", "8b", 0.18, 0.0317, 0.049], ["B", "8b", 0.1899, 0.4667, 0.0301], ["O", "4a", 0, 0.2434, 0.6671], ["O", "4a", 0, 0.4752, 0.0558], ["O", "8b", 0.0628, 0.37, 0.8488], ["O", "8b", 0.0802, 0.3121, 0.1138], ["O", "8b", 0.1223, 0.4885, 0.5204], ["O", "8b", 0.1429, 0.1432, 0.0025], ["O", "8b", 0.1539, 0.0792, 0.4678], ["O", "8b", 0.1649, 0.0013, 0.2131], ["O", "8b", 0.1717, 0.2177, 0.2608], ["O", "8b", 0.2028, 0.3407, 0.0389], ["O", "8b", 0.2433, 0.4477, 0.53], ["F", "4a", 0, 0.0894, 0.2964]], "relaxed_in": "r²SCAN0", "starting_structure": "a measured one from the Crystallography Open Database", "before_relaxation": {"space_group": "Cmc2_1", "cell": {"a": 18.811, "b": 10.715, "c": 8.603}, "sites": [["Ba", "4a", 0, 0.0865, 0], ["Ba", "4a", 0, 0.3266, 0.3717], ["Ba", "8b", 0.1743, 0.2508, 0.7132], ["B", "4a", 0, 0.3301, 0.7835], ["B", "8b", 0.0645, 0.4166, 0.0134], ["B", "8b", 0.1469, 0.2542, 0.1118], ["B", "8b", 0.1617, 0.0993, 0.3238], ["B", "8b", 0.1805, 0.0322, 0.059], ["B", "8b", 0.1903, 0.4664, 0.0361], ["O", "4a", 0, 0.2413, 0.6697], ["O", "4a", 0, 0.4785, 0.0554], ["O", "8b", 0.0621, 0.3686, 0.8509], ["O", "8b", 0.079, 0.3133, 0.1162], ["O", "8b", 0.1223, 0.4896, 0.5211], ["O", "8b", 0.143, 0.1431, 0.0106], ["O", "8b", 0.1534, 0.0794, 0.4788], ["O", "8b", 0.1665, 0.0025, 0.2238], ["O", "8b", 0.168, 0.2201, 0.2725], ["O", "8b", 0.2033, 0.3413, 0.0495], ["O", "8b", 0.2431, 0.4474, 0.5357], ["F", "4a", 0, 0.0881, 0.2976]]}}, "values": {"volume_Å3_per_atom": 11.98, "density_g_per_cm3": 3.88, "formation_energy_eV_per_atom": -2.962, "band_gap_eV": 7.78, "least_direct_gap_eV": 7.78, "magnetic_order": "none"}, "measured": ["Measured at an unlisted temperature: a = 18.811 Å, b = 10.715 Å and c = 8.603 Å (Wu et al., Journal of the American Chemical Society, 2013; COD 4119492). The relaxed volume is 0.5% smaller. In the measured cell, the relaxed fractional coordinates put every atom within 0.09 Å of its measured place."], "notes_on_the_results": {"notes": ["Relaxed Ba₄B₁₁O₂₀F: space group Cmc2_1, 72 atoms in the primitive cell, 11.98 Å³ per atom, 3.88 g/cm³", "Neighbours: Ba1 has 2 F at 2.55 and 2.56 Å and 7 O at 2.75 to 3.39 Å [2 more O at 3.52 Å]. Ba2 has 1 F at 2.64 Å and 7 O (4 at 2.64 to 2.73 and 3 at 3.11 to 3.14 Å) [2 more O at 3.43 Å]. Ba3 has 10 O at 2.71 to 3.25 Å [3 more O at 3.82 to 3.91 Å]. B1, B4 and B6 have 3 O at 1.33 to 1.39 Å. B2, B3 and B5 have 4 O at 1.43 to 1.49 Å. O1 has 1 B at 1.33 Å and 4 Ba (1 at 2.73, 2 at 3.25 and 1 at 3.33 Å). O2 and O4 have 2 B at 1.43 to 1.45 Å (118° apart) and 2 Ba (1 at 2.64 to 2.66 and 1 at 3.02 to 3.11 Å). O3, O7, O8, O9 and O11 have 2 B at 1.36 to 1.49 Å (116 to 129° apart) and 1 Ba at 2.71 to 2.98 Å. O5 and O10 have 2 B at 1.36 to 1.49 Å (116 to 121° apart) and 2 Ba at 2.91 to 3.14 Å. O6 has 2 B at 1.44 and 1.46 Å (118° apart) and 2 Ba at 2.75 and 2.88 Å. F has 3 Ba (1 at 2.55, 1 at 2.56 and 1 at 2.64 Å). The shortest Ba–B distance is 3.23 Å.", "DFT ends in this structure both from the starting structure and from a learned potential's guess. Those two relaxations were in r²SCAN, from whose result r²SCAN0 went on.", "Formation energy: −2.962 eV per atom, from bcc Ba (space group Im-3m), α-rhombohedral B (space group R-3m), O₂ molecules and F₂ molecules.", "Magnetism: no moments.", "r²SCAN had relaxed the crystal to 12.14 Å³ per atom.", "Band gap (r²SCAN0): 7.78 eV, direct, at Γ. The valence bands are as high at a point near k = (0, 0, 0.29), to within 0.01 eV. On this structure r²SCAN's gap is 5.64 eV, and its least direct gap is 5.65 eV. Here k is in the reciprocal axes of the conventional cell."]}, "run_times": {"this_calculation": ["The learned potential PET-MAD, first guess at the structure, which DFT may not use (72 atoms): 32 s on 4 vCPUs (AMD EPYC).", "r²SCAN single point, 4 runs (72 atoms): from 27 s (16 k-points, spin-polarised) to 1.7 min (48 k-points) on 16 vCPUs, summing to 3.4 min.", "r²SCAN single point (72 atoms, 6 k-points): 41 s on 4 vCPUs (Intel Xeon).", "r²SCAN relaxation, 2 runs (72 atoms): 22 s (8 k-points, 6 steps) and 41 s (16 k-points, 7 steps) on 16 vCPUs (AMD EPYC).", "r²SCAN0 relaxation (72 atoms, 6 k-points, 6 steps): 5.4 min on 32 vCPUs (Intel Xeon).", "r²SCAN single point with band energies, 2 runs (72 atoms, 16 k-points): 29 s (bands at 11 k-points) and 45 s (bands at 40 k-points) on 16 vCPUs.", "r²SCAN0 single point with band energies (72 atoms, 9 k-points, bands at 1 k-point): 46 s on 32 vCPUs (AMD EPYC).", "Together these used 4.9 vCPU-hours."]}}